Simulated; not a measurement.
{"formula": "Nb12RuSn3", "space_group": "Pmmm", "property": "Bader charges", "method": {"name": "r²SCAN, with Bader's analysis of the density", "program": "our DFT code", "known_error": "In our tests on over 100 crystals, our DFT code's and VASP's mean charges of an element differed by 0.01 e in the median, and by about 0.3 e at most, in perchlorates, where our DFT code's match a calculation with all the electrons."}, "notes": ["Sites are numbered by element in the order of the structure's list, and are given only where an element's atoms differ by 0.05 e or more.", "A Bader charge is not an oxidation state: in a salt it's usually smaller, and in an alloy it also counts how the atoms share the space.", "Our own script averages the atoms' charges, and gives any maximum of the density on a bond between two like atoms of a non-metal or metalloid to those atoms.", "Electrons between the atoms, as in an electride, count as an atom's unless the density has a maximum there.", "The values leave out spin–orbit coupling."], "values": {"mean_charges_e": {"Nb": 0.39, "Ru": -1.62, "Sn": -1.0}, "charges_of_unlike_sites_e": {"Nb1": 0.44, "Nb2": 0.33, "Nb3": 0.42, "Nb4": 0.35, "Nb5": 0.39}, "mean_basin_volumes_Å3": {"Nb": 16.9, "Ru": 21.4, "Sn": 22.3}}, "structure": {"cell": {"a": 5.252, "b": 5.255, "c": 10.556}, "sites": [["Nb", "2m", 0, 0.2572, 0], ["Nb", "2n", 0, 0.2435, 0.5], ["Nb", "2s", 0.5, 0, 0.1159], ["Nb", "2s", 0.5, 0, 0.37], ["Nb", "4x", 0.2559, 0.5, 0.2413], ["Ru", "1f", 0.5, 0.5, 0], ["Sn", "1h", 0.5, 0.5, 0.5], ["Sn", "2q", 0, 0, 0.2505]], "relaxed_in": "r²SCAN", "starting_structure": "a calculated one from the Alexandria database"}, "ground_state": {"method": "r²SCAN", "program": "our DFT code", "energy_above_hull_meV_per_atom": 4, "magnetic_order": "none"}, "run_times": {"this_property": ["Our DFT code, r²SCAN single point with Bader charges (16 atoms, 294 k-points): 21 s on 16 vCPUs (AMD EPYC)."]}}